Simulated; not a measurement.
{"formula": "RuRh5Pd2", "space_group": "I4/mmm", "property": "electric field gradients and quadrupole couplings", "method": {"name": "r²SCAN", "program": "our DFT code", "known_error": "In our tests on 74 crystals, 83 quadrupole couplings of various elements lay typically 10% from the measured ones, and within 25% four times in five, though small ones can be far off."}, "notes": ["The gradients are for atoms at rest. Vzz is the tensor's principal value of largest size. A coupling is the size of eQVzz/h, for the isotope's tabulated quadrupole moment Q (Stone, IAEA, INDC(NDS)-0833, 2021). A site's number counts its element's sites in the structure's order.", "The gradient at Pd is what is left of large parts that cancel. In our repeats of gradients over 0.3 × 10²¹ V/m² that passed our other checks, our DFT code's and VASP's sizes differed by over a quarter at 3 of 36 sites of Pd and 12 of 55 of Pt."], "caution": "Some of these results are doubtful; see the notes after them.", "values": {"sites": {"Ru": {"Vzz_1e21_V_per_m2": -0.72, "asymmetry": 0.0, "isotope": "101Ru", "quadrupole_coupling_size_MHz": 7.97, "highest_NQR_line_MHz": 2.39}, "Rh1": {"Vzz_1e21_V_per_m2": -1.24, "asymmetry": 0.0}, "Rh2": {"Vzz_1e21_V_per_m2": -0.6, "asymmetry": 0.17}, "Pd": {"Vzz_1e21_V_per_m2": 1.7, "asymmetry": 0.0, "Vzz_axis": "along c", "isotope": "105Pd", "quadrupole_coupling_size_MHz": 27.1, "highest_NQR_line_MHz": 8.13}}}, "structure": {"cell": {"a": 3.818, "c": 15.358}, "sites": [["Ru", "2a", 0, 0, 0], ["Rh", "2b", 0, 0, 0.5], ["Rh", "8g", 0, 0.5, 0.1195], ["Pd", "4e", 0, 0, 0.2513]], "relaxed_in": "r²SCAN", "starting_structure": "a calculated one from the Alexandria database"}, "ground_state": {"method": "r²SCAN", "program": "our DFT code", "energy_above_hull_meV_per_atom": 45, "magnetic_order": "none"}, "notes_on_the_results": {"notes": ["By Löwdin's projections, Pd's d orbitals hold 9.22 electrons, and dxy + dx²−y² − (dxz + dyz)/2 − dz² is +0.02, with z along the axis of Vzz. These counts move charge from anions to cations, so they compare only between sites with like neighbours, and to about 0.03 electron. A positive imbalance makes Vzz more positive, but uneven p orbitals, which aren't counted, often outweigh it.", "At Ru, Rh1 and Rh2, a coarser mesh of k-points may change the gradient by up to a quarter, or by 0.04 × 10²¹ V/m² where it is small."]}, "run_times": {"this_property": ["Our DFT code, r²SCAN single point with electric field gradients (8 atoms, 3,888 k-points): 20 s on 16 vCPUs (AMD EPYC).", "Our DFT code, r²SCAN single point with electric field gradients (8 atoms, 1,728 k-points): 42 s on 4 vCPUs (AMD EPYC).", "Our DFT code, r²SCAN single point (8 atoms, 800 k-points): 29 s on 4 vCPUs (AMD EPYC).", "Together these used 10 vCPU-minutes."]}}